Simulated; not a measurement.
{"film": "amorphous InGaZnO₄ of low density (4.75 g/cm³)", "defect": "an oxygen vacancy", "method": "Plane-wave PAW DFT in VASP 6.6.1, with the potentials In_d, Ga_d_GW, Zn, O and H, at 450 eV, in a periodic amorphous cell of about 72 metal atoms, made self-consistent at the one k-point (¼, ¼, ¼). Each run begins with a rough one in PBEsol, which in a charged cell gives a BRMIX warning, as it starts from neutral atoms. Every run is a single point at a structure that r²SCAN relaxed in our DFT code, in a cell that a learned potential had quenched. A defect's structure is a minimum from a search about one site. It needn't be the lowest there, nor its charge the stable one. The cell has one defect for about 100 O, and a uniform background cancels any charge. Its O are matched to the perfect film's by the least movement, which also names any vacant site, and a distance from the defect is from the nearest of that site and its H. The O K edge is the absorption of X-rays by one O's 1s electron, in the dipole approximation, as the mean of three polarisations. The cell is made self-consistent, without spin, with a whole 1s electron or half of one taken from that O and from the cell, in the meta-GGA r²SCAN or LAK. With that density held, the empty levels are found at four special k-points. A line's energy is its level, plus the cost in total energy of the whole hole in the same functional, plus one constant for each method, which puts crystalline ZnO's highest peak at 537.6 eV, the median of seven published spectra, which span 1.1 eV. Lines are Gaussians, 1 eV wide at half height, and there are no vibrations or excitations of a second electron. Everything is for 528 to 548 eV. The edge is where the cross-section first reaches 0.25 Mb, the mean energy is weighted by it, and a peak is a maximum that stands out by 3% of the highest. An initial-state shift is the depth of r²SCAN's 1s level with no hole, less the mean in the perfect cell. For that, the levels of the half of the atoms that lie furthest from the defect are aligned with the perfect cell's. The O is the hydroxyl's, or at a vacancy the one within 4 Å whose level the vacancy changes most, up or down. It's compared with the O at the same site of the perfect film. A film's spectrum would be the mean over all its O. In, Ga and Zn count as bonded to O within 2.65, 2.35 and 2.5 Å, and to H within 2.45, 2.2 and 2.25, and H to O within 1.3.", "film's_making": "The film is modelled by 8 cubic, periodic and stoichiometric cells of 168 atoms, with no surface and no hydrogen of their own. A learned potential cooled each from a melt, at 10 K/ps from 1,900 to 700 K, in a swollen box that it then released, which left it less dense, with wider voids. r²SCAN relaxed the cells to zero pressure, though a cube keeps a shear stress of about 1 GPa, and aged them: it put a vacancy (neutral, and +2) or a proton at each O, or a hydride beside each metal atom, relaxed, undid that and relaxed again, and kept any form that was over 0.04 eV lower with no O–O or metal–metal bond. A wider search can still find lower ones. A sputtered or ALD film isn't made so, and its structure may differ.", "known_errors": "At three sites in r²SCAN with a whole hole, a 3×3×3 mesh in place of the four k-points changed the cross-section by 1% on average, and moved the edge and peaks by at most 0.1 eV, though a faint peak can come or go. No larger cell was tried, and no second code has repeated a spectrum.", "lab_check": "Six measured peaks of crystalline β-Ga₂O₃, In₂O₃ and Mg(OH)₂ were compared with our nearest ones. On the scale that we had fixed beforehand, from the highest peaks of ZnO and MgO, r²SCAN's with a whole hole were 1.0 eV off on average, or 30% of the peaks' spacing, which misses our bar of 15%. That matched different peaks of MgO, so after seeing the spectra we set the scale here on ZnO alone. On it the miss is 0.5 eV (15%) with a whole hole in either functional, which is no fresh test. Half a hole does as well on the oxides, but gives no separate first peak in the hydroxide. The heights weren't checked, and we found no measured spectrum of a film like these or of a defect.", "series": "O K edges: oxygen vacancies in amorphous InGaZnO₄ of low density (4.75 g/cm³)", "cell": {"name": "cell 5, site 150", "atoms_with_no_defect": "In24 Ga24 Zn24 O96", "side_Å": 13.77, "film's_density_g/cm³": 4.75}, "charge": "0", "metals_about_the_vacant_site_in_the_perfect_film": "In2Ga", "atoms_within_4_Å_of_the_defect_or_described_below,_by_their_numbers_in_this_cell,_xyz_in_Å": "the vacant site: 0.00 0.00 0.00; Ga 28: -0.51 0.70 -1.10; In 23: -0.46 -1.49 0.77; In 17: 2.17 -0.43 -0.61; O 133: 0.85 -0.13 -2.36; O 146: 1.71 -1.74 0.96; O 135: 0.26 2.41 -1.25; O 86: -1.12 -0.52 2.53; O 164: -1.13 2.37 1.26; O 78: -2.22 0.89 -1.79; O 157: 2.94 1.35 -0.16; O 132: -1.59 -2.83 -0.48; Ga 34: -1.54 1.23 2.70; Zn 62: 2.11 2.84 -1.26; O 80: -0.25 -3.07 2.35; Ga 27: 2.81 2.28 1.39; O 95: 2.92 -2.00 -1.67; Ga 44: -0.04 3.86 0.92", "O": "atom 133", "is": "the most changed O within 4 Å", "neighbours_(and_how_many_O_each_metal_has)": "Zn at 2.01 Å (4 O), Ga at 2.02 Å (3 O), In at 2.21 Å (5 O), In at 2.21 Å (4 O)", "from_the_defect_Å": 2.51, "in_the_perfect_film": "Ga at 1.90 Å (4 O), Zn at 1.97 Å (4 O), In at 2.16 Å (5 O), In at 2.42 Å (5 O)", "moved_from_there_Å": 0.22, "initial-state_shift_in_r²SCAN_eV": 0.46, "of_which_the_change_from_the_perfect_film_eV": 0.34, "absorption_in_the_perfect_film": {"cross-section_in_Mb_at_every_0.5_eV_from_528_eV": {"r²SCAN, whole hole": "0.00 0.00 0.00 0.00 0.00 0.01 0.04 0.12 0.26 0.50 0.75 0.87 0.88 0.92 0.92 0.86 0.85 0.88 0.83 0.73 0.67 0.64 0.65 0.69 0.61 0.48 0.46 0.44 0.38 0.36 0.38 0.40 0.40 0.39 0.38 0.38 0.36 0.34 0.34 0.35 0.34", "r²SCAN, half a hole": "0.00 0.00 0.00 0.00 0.01 0.03 0.09 0.17 0.29 0.45 0.60 0.71 0.82 0.95 0.99 0.95 0.98 0.99 0.92 0.89 0.87 0.83 0.88 0.93 0.77 0.67 0.64 0.55 0.48 0.47 0.49 0.50 0.48 0.46 0.45 0.44 0.42 0.40 0.40 0.40 0.40", "LAK, whole hole": "0.00 0.00 0.00 0.00 0.00 0.02 0.06 0.14 0.31 0.56 0.76 0.82 0.89 0.93 0.88 0.80 0.80 0.82 0.77 0.69 0.63 0.60 0.62 0.64 0.56 0.47 0.47 0.44 0.39 0.38 0.40 0.39 0.39 0.38 0.37 0.36 0.35 0.35 0.34 0.33 0.33"}, "peaks_in_eV_(and_Mb)": {"r²SCAN, whole hole": "534.7 (0.93), 536.5 (0.88), 539.4 (0.69), 543.6 (0.40)", "r²SCAN, half a hole": "534.8 (0.99), 536.3 (1.00), 539.3 (0.94), 543.3 (0.50)", "LAK, whole hole": "534.4 (0.93), 536.4 (0.82), 539.4 (0.64)"}, "edge_eV": {"r²SCAN, whole hole": 531.98, "r²SCAN, half a hole": 531.87, "LAK, whole hole": 531.86}, "mean_energy_eV": {"r²SCAN, whole hole": 538.53, "r²SCAN, half a hole": 538.85, "LAK, whole hole": 538.49}}, "absorption_with_the_defect": {"cross-section_in_Mb_at_every_0.5_eV_from_528_eV": {"r²SCAN, whole hole": "0.00 0.00 0.00 0.00 0.00 0.03 0.17 0.40 0.60 0.65 0.66 0.68 0.75 0.85 0.88 0.86 0.84 0.88 0.87 0.79 0.65 0.56 0.54 0.56 0.52 0.42 0.38 0.40 0.41 0.38 0.36 0.38 0.42 0.39 0.35 0.34 0.33 0.33 0.33 0.33 0.32", "r²SCAN, half a hole": "0.00 0.00 0.00 0.00 0.02 0.10 0.25 0.48 0.62 0.66 0.67 0.69 0.78 0.89 0.92 0.93 0.97 1.04 1.06 0.98 0.86 0.78 0.78 0.77 0.62 0.51 0.51 0.53 0.50 0.45 0.46 0.50 0.48 0.43 0.40 0.38 0.39 0.39 0.38 0.36 0.35", "LAK, whole hole": "0.00 0.00 0.00 0.00 0.01 0.06 0.22 0.43 0.57 0.62 0.65 0.71 0.82 0.89 0.86 0.77 0.76 0.82 0.81 0.72 0.60 0.53 0.53 0.55 0.48 0.39 0.38 0.41 0.42 0.39 0.37 0.39 0.40 0.36 0.34 0.32 0.32 0.33 0.34 0.32 0.30"}, "peaks_in_eV_(and_Mb)": {"r²SCAN, whole hole": "535.0 (0.88), 536.7 (0.89), 539.6 (0.56), 541.9 (0.41), 544.0 (0.42)", "r²SCAN, half a hole": "536.8 (1.06), 543.5 (0.51)", "LAK, whole hole": "534.6 (0.89), 536.7 (0.83), 541.9 (0.42), 543.8 (0.40)"}, "edge_eV": {"r²SCAN, whole hole": 531.19, "r²SCAN, half a hole": 530.99, "LAK, whole hole": 531.08}, "mean_energy_eV": {"r²SCAN, whole hole": 538.22, "r²SCAN, half a hole": 538.36, "LAK, whole hole": 538.18}}, "change_from_the_perfect_film_eV": {"edge": {"r²SCAN, whole hole": -0.79, "r²SCAN, half a hole": -0.88, "LAK, whole hole": -0.78}, "mean energy": {"r²SCAN, whole hole": -0.31, "r²SCAN, half a hole": -0.49, "LAK, whole hole": -0.31}}, "run_times": ["r²SCAN ground state, with core levels and field gradients, in VASP, 2 runs (167 to 168 atoms): 758 to 867 s each on 16 vCPUs (Intel Xeon).", "r²SCAN single point with a core hole, and its absorption at that density, in VASP, 2 runs (167 to 168 atoms): 2,372 to 2,976 s each on 16 vCPUs (AMD EPYC, Intel Xeon).", "r²SCAN single point with half a core hole, and its absorption at that density, in VASP, 2 runs (167 to 168 atoms): 1,888 to 2,817 s each on 16 vCPUs (AMD EPYC).", "LAK single point with a core hole, and its absorption at that density, in VASP, 2 runs (167 to 168 atoms): 2,904 to 4,165 s each on 16 vCPUs (Intel Xeon).", "LAK ground state, with core levels and field gradients, in VASP, 2 runs (167 to 168 atoms): 849 to 1,189 s each on 16 vCPUs (AMD EPYC, Intel Xeon)."]}